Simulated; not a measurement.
{"series": "SiHCl3* → SiHCl2* + Cl* on C54-TiSi₂(111)", "what_changes": "the layer that covers the face", "about": "These values are gathered from the members' own records, and the series may have further members that aren't given here. A pair of members is compared in the methods that have both. The methods disagree on it if two put it in opposite orders, each by more than any stated margin, and it's otherwise too close to tell if one is within that margin. Signs are counted likewise. A percentage is null where the mean size is within the margin. Agreement between methods doesn't show that they're right.", "quantities": [{"quantity": "the top above the free molecule, in eV", "methods_and_checks": ["Plane-wave PAW DFT. rev-vdW-DF2 made the structures and vibrations, from starts that learned potentials proposed, and r²SCAN+rVV10, optB88-vdW and RPBE are single points on those structures. optB88-vdW is close kin to rev-vdW-DF2, so their agreement shows little. RPBE has no dispersion, so it binds large fragments too weakly, to the slab and to each other. A star marks what is adsorbed. Energies are electronic, with no zero-point energy unless they say so. PET-MAD ran with D3 dispersion. A covered cell keeps its whole layer, and no barrier to getting through that is counted. Against 15 barriers of small molecules on Ru, Rh, Ir and NiAl, derived from measurements (three are those of functionals that match molecular beams, one of them RPBE), the mean absolute error was 0.41 eV (46% of the mean size) in rev-vdW-DF2, 0.50 (55%) in r²SCAN+rVV10, 0.35 (39%) in optB88-vdW and 0.16 (18%) in RPBE. On average rev-vdW-DF2 put the 7 from the gas 0.56 eV (77%) too low, the 5 splittings on the surface 0.29 eV (31%) too low and the 3 recombinations 0.28 eV (22%) too high. In rev-vdW-DF2, 29 differences between them of over 0.2 eV (0.87 on average) were 58% off, and 86% had the right sign. So rev-vdW-DF2 missed our pass mark (0.2 eV and 25%, with differences under 50% off and 85% right in sign). RPBE met it. Trends between faces are barely tested. No measured case had a halogen, a precursor or a large ligand, or was on Mo or a silicide. That check is of clean faces. Among spectators only two values were checked, water's binding among O on Ru and CO's barrier to burning among O on Rh (with 0.44 of a layer, against the measured 0.5), and the mean absolute error was 0.18 eV (20% of the mean size) in rev-vdW-DF2, 0.33 (37%) in r²SCAN+rVV10, 0.18 (21%) in optB88-vdW and 0.27 (30%) in RPBE. These are too few for a pass."], "members": [{"member": "none", "r²SCAN+rVV10": 0.35, "RPBE": 1.21}, {"member": "N(CH3)2*, 5 in the cell, or 3.7 a nm²", "note": "On the lowest proposed path DFT couldn't converge this step's saddle, so the barrier is only an estimate, which may be too high or too low. Its own record lists doubts.", "rev-vdW-DF2": 0.7, "r²SCAN+rVV10": 0.75, "optB88-vdW": 0.62, "RPBE": 2.67}, {"member": "(Cp)*, 7 in the cell, or 3.9 a nm² (Cp is cyclopentadienyl, C5H5)", "note": "Its own record lists doubts. ", "rev-vdW-DF2": 1.51, "r²SCAN+rVV10": 1.55, "optB88-vdW": 1.45, "RPBE": 3.41}, {"member": "I*, 8 in the cell, or 5.9 a nm²", "note": "On the lowest proposed path DFT couldn't converge this step's saddle, so the barrier is only an estimate, which may be too high or too low. Its own record lists doubts. ", "rev-vdW-DF2": 1.33, "r²SCAN+rVV10": 1.53, "optB88-vdW": 1.37, "RPBE": 3.08}, {"member": "Si*, 12 in the cell, or 8.8 a nm²", "note": "Its own record lists doubts.", "rev-vdW-DF2": 0.44, "r²SCAN+rVV10": 0.53, "optB88-vdW": 0.43, "RPBE": 1.38}, {"member": "Cl*, 14 in the cell, or 10.3 a nm²", "note": "Its own record lists doubts. ", "rev-vdW-DF2": 1.86, "r²SCAN+rVV10": 2.14, "optB88-vdW": 1.75, "RPBE": 3.51}, {"member": "F*, 18 in the cell, or 13.2 a nm²", "note": "Its own record lists doubts.", "rev-vdW-DF2": 2.28, "r²SCAN+rVV10": 2.41, "optB88-vdW": 2.09, "RPBE": 3.42}]}]}